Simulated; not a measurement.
{"formula": "MoS2", "space_group": "P6_3/mmc", "property": "point defect", "of": {"defect": "La on Mo's site"}, "method": {"name": "HSE06 supercell at one k-point, with the atoms relaxed from where r²SCAN+rVV10 left them after a search in PBEsol, and corrected for its size, with r²SCAN+rVV10's changes of energy in a larger supercell of 114 atoms", "program": "VASP 6.6.1, with our DFT code for the band gap and the permittivities, and pydefect 0.10.1 for the correction", "known_error": "This sort of defect wasn't checked systematically, but donors' levels deeper than 0.1 eV were 0.3 eV from measured ones on average, and anion vacancies' 0.5 eV; those tests had no larger supercell and no relaxation in the hybrid. This method failed a later check on impurities of many sorts, though it would have passed without the cases in Ge. It missed 11 of 52 measured levels, and we allowed at most a fifth. With each missed one put at a band edge, it was off by 17% of the gap on average, and a guess of mid-gap by 24%. That leaves out 54 more, which it hadn't settled or hadn't been run for. Of the 33 in hosts other than Ge it missed 2, and was off by 9%, against that guess's 24%."}, "notes": ["Charges from +1 to −2 were calculated, in a supercell of 54 atoms whose images lie 9.5 Å apart. There, at one mean-value k-point, away from Γ, VASP relaxed 14 defect structures with PBEsol, and then, with r²SCAN+rVV10, the best at each charge that the defect held. A relaxation stops, often at its first step in the second functional, once it is predicted to gain under 4 meV more in the first or 8 meV in the second, and that gain is counted. One that runs out of steps may have up to 50 meV left. The size correction (after Kumagai and Oba) uses a static permittivity of 5.8 to 14.8 by axis.", "Where La has a partly filled d or f shell, its levels are less sure, since its starting structures and spins come from semilocal functionals, and a hybrid too can misplace such a shell."], "caution": "Some of these results are doubtful; see the notes after them.", "structure": {"cell": {"a": 3.173, "c": 12.435}, "sites": [["Mo", "2c", "1/3", "2/3", 0.25], ["S", "4f", "1/3", "2/3", 0.6249]], "relaxed_in": "r²SCAN+rVV10", "starting_structure": "a measured one from the Crystallography Open Database"}, "values": {"host_band_gap_eV": 1.45, "stable_charges": [0, -1, -2], "further_charges_may_be_stable": true, "transition_levels": [{"charges": "0/-1", "above_valence_band_eV": 0.38, "below_conduction_band_eV": 1.08}, {"charges": "-1/-2", "above_valence_band_eV": 0.74, "below_conduction_band_eV": 0.72}], "capture_of_a_carrier": {"charge_before": 0, "captures": "electron", "zero_phonon_line_eV": 1.08, "relaxation_energy_eV": 0.02, "mean_phonon_energy_meV": null, "huang_rhys_factor": null, "classical_barrier_to_nonradiative_capture_eV": null, "emission_peak_if_radiative_eV": 1.06, "emission_width_at_300_K_eV": 0.08}}, "ground_state": {"method": "r²SCAN+rVV10", "program": "our DFT code", "energy_above_hull_meV_per_atom": 0, "magnetic_order": "none"}, "notes_on_the_results": {"notes": ["VASP then relaxed the perfect cell and four of the defect's structures in HSE06, on the same lattice but without dispersion forces. The perfect cell's atoms moved by up to 0.02 Å, which gained 0.19 eV, and the defect's structures were given the same moves beforehand. The valence-band top is the perfect cell's highest level, moved by r²SCAN's step from its k-point to the true top. The gap of 1.45 eV is HSE06's by our DFT code on r²SCAN's structure, less the 0.02 eV by which relaxing narrowed it at the cell's k-point.", "With r²SCAN+rVV10, VASP also relaxed the states that are stable or nearly so in a larger supercell, of 114 atoms whose images lie 13.8 Å apart, and corrected them likewise. That changed their energies by −0.66 eV at 0, −0.54 eV at −1 and −0.71 eV at −2. HSE06 wasn't run in that cell, and its energies at those charges are given the same changes. A still larger cell might move a level by up to as much again, either way.", "As the Fermi level rises through the gap, the defect's charge goes from 0 to −1, then −2. (0/−1) lies 0.38 eV above the valence-band top and 1.08 eV below the conduction-band bottom. (−1/−2) lies 0.74 eV above the valence-band top and 0.72 eV below the conduction-band bottom. No positive state was found to be stable in the gap.", "Counting from the valence-band top, the study from r²SCAN+rVV10's energies, in HSE06's gap of 1.47 eV on r²SCAN's structure, has (0/−1) at 0.40 eV; (−1/−2) at 0.70 eV.", "At a charge of −1, with two unpaired electrons and 84% of the atoms' spin on six Mo, it has 6 S at 2.69 Å and 1 Mo at 3.27 Å, where Mo had 6 S at 2.39 Å and 1 Mo at 3.17 Å. At a charge of −2, with one unpaired electron and 78% of the atoms' spin on four Mo, it has 6 S at 2.68 Å and 6 Mo at 3.24 to 3.27 Å, where Mo had 6 S at 2.39 Å and 6 Mo at 3.17 Å. At a charge of 0, with one unpaired electron and 88% of the atoms' spin on six Mo, it has 6 S at 2.69 Å and 1 Mo at 3.26 Å, where Mo had 6 S at 2.39 Å and 1 Mo at 3.17 Å.", "The defect's own relaxation in HSE06 gained 0.02 eV at +1, 0.02 eV at 0, 0.01 eV at −1 and 0.01 eV at −2.", "At a charge of 0 the defect can capture an electron from the conduction-band bottom, which frees 1.08 eV. The atoms then move, by 0.5 amu^½ Å in mass-weighted distance, and give 0.02 eV to phonons, so the emission peaks at 1.06 eV. They relax too little within the cell for the phonons' energy to be told from noise, but by a classical estimate the band is 0.08 eV wide at half its height at 300 K. As it came, that energy is 35 meV, for a Huang–Rhys factor of 0.6, which is only for information. The two states' parabolas cross 12.7 eV up, which is the classical barrier to capture without light. Any error in HSE06's gap passes into these energies. With so little relaxation the barrier can't be told from noise either. In our one test, HSE06 put the emission of C in GaN 0.6 eV too low.", "No charge more negative than −2 was calculated, though it may reach one, so a level may be missing. This La has three valence electrons fewer than the Mo that it replaces, so the defect could take electrons as far as a charge of −3, and may well have further acceptor levels. Each charge's spin was chosen at a k-point that splits degenerate levels, and in PBEsol unless another came close there, so a higher one may be the true one. At a charge of 0, −1 and −2 the larger supercell changed the energy by far more than is usual, so the two cells may have relaxed to different structures, and the energies and levels there are less sure. Only the nearest neighbours are listed, so longer bonds may be left out.", "In r²SCAN another spin lay about as low at a charge of −1. The hybrid may not have been run with that spin, so such a charge may be more stable than it seems here.", "The functionals r²SCAN+rVV10, HSE06 and DD-RSH-CAM agree that this defect can turn negative (an acceptor level), and that it is stable at a charge of 0, −1 and −2. A level counts here however deep it is, and needn't dope the crystal. Further charges may be stable in each. Of the levels that can be compared, (−1/−2) differs most: r²SCAN+rVV10, HSE06 and DD-RSH-CAM put it 48%, 51% and 50% of the way up their gaps, and differ by 3% of the gap. These results aren't independent: each hybrid starts from r²SCAN+rVV10's structures and spins and tries no other charge, and r²SCAN+rVV10 takes HSE06's band edges.", "Across a series of dopants on Mo's site in this crystal, r²SCAN+rVV10, HSE06 and DD-RSH-CAM agree on the trend of the levels that all three give as values. Among 20 dopants, 224 pairs of those levels have the same charges and lie at least 5% of the gap apart in some functional, and all three put 224 of these pairs in the same order. That leaves out any level that one of them doesn't settle, on which they may agree less. On whether a dopant can turn positive, negative, both or neither anywhere in the gap, they agree for 19 of the 20 whose stable charges all three give.", "The remaining notes are on the crystal's structure and ground state.", "At its size, the gap in r²SCAN+rVV10 is typically 20 to 40% too narrow, by our tests, and can be under half the real one."]}, "run_times": {"this_property": ["Our DFT code, r²SCAN single point, 2 runs (6 atoms): 4 s (98 k-points) and 9 s (432 k-points) on 4 vCPUs (Intel Xeon).", "Our DFT code, r²SCAN single point with band energies, 4 runs (6 atoms): from 7 s (98 k-points, bands at 8 k-points) to 11 s (98 k-points, bands at 79 k-points) on 4 vCPUs (Intel Xeon), summing to 34 s.", "Our DFT code, HSE06 single point with band energies (6 atoms, 243 k-points, bands at 4 k-points): 47 s on 16 vCPUs (Intel Xeon).", "Our DFT code, r²SCAN DFPT Γ-point phonons, permittivity and Born charges with their ground state (6 atoms, 243 k-points, further k-points of its own for the field's response): 12 s on 16 vCPUs (Intel Xeon).", "pydefect, finite-size charge corrections, 22 runs: 1 to 4 s each on 4 vCPUs (AMD EPYC), summing to 49 s.", "Its runs, timed or not, include those on the perfect crystal, and the semilocal search for the defect's structures."]}}